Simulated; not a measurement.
{"title": "Selective deposition: Hf(NO₃)₄ [tetrakis(nitrato)hafnium] on a layer of the inhibitor aniline on bare W(110)", "layer": {"each_molecule_binds_by": "aniline → C₆H₆N* + ½ H₂", "molecules_in_the_full_cell": 4, "molecules_per_nm2": 2.7, "note": "The layer is taken as given here, whether or not it would form and last at a process's temperature."}, "notation": "A star marks what is bound to the surface, and an inhibitor's group is written as its formula in square brackets.", "series": [{"series": "Selective deposition: Hf(NO₃)₄ [tetrakis(nitrato)hafnium] on a layer of aniline on each surface", "what_changes": "the surface"}, {"series": "Selective deposition: each precursor on a layer of aniline on bare W(110)", "what_changes": "the precursor"}, {"series": "Selective deposition: Hf(NO₃)₄ [tetrakis(nitrato)hafnium] on a layer of each inhibitor on bare W(110)", "what_changes": "the inhibitor"}], "method": {"slab": "The slab was cut from the bulk crystal, with 4 atomic layers. The lowest 2 are held at the bulk's places. Its pattern was then repeated in a wider cell. Learned potentials proposed the layer's packing. For this record DFT relaxed all but the 42 held atoms of the slab's 136 (W₈₄C₂₄H₂₄N₄), in a periodic cell of 12.94 by 12.94 Å at 118° (1.48 nm²) that is 30 Å high. Those atoms and that height are the full layer's.", "dft": "Plane-wave PAW DFT, with a cutoff of 540 eV (around which the plane waves fade out), a 2×2 mesh of k-points shifted from Γ by 0.5 and 0.5 of a step, Gaussian smearing of 0.2 eV and a dipole correction. Each gas is one molecule in a box, at the same cutoff. Structures were converged on r²SCAN+rVV10's own forces, to 0.05 eV/Å, or at worst 0.1, unless a doubt says otherwise, by our optimiser, in which a learned potential only chooses the next point. Each energy is then a single point with a search for lower electronic states, magnetic ones included. The values in optB88-vdW and rev-vdW-DF2 are such single points on r²SCAN+rVV10's structures, and not those methods' own minima or saddles.", "search": "The structures were proposed by the potential PET-MAD (PET-MAD-S 1.6, learned from r²SCAN without spin), with D3(BJ) added. For binding, the whole precursor was dropped on the layer from up to 32 starts, and the lowest were briefly annealed with the layer. A reaction's own start counts as bound too, unless the potential's way in to it has a hump that would hinder it. A lower start behind such a hump is noted, or listed as a reaction if it binds by over 1.8 eV. Each search's energies count from the lowest, in DFT, of a few forms of the layer alone, among them any lower one that it had itself made. These reactions were searched, unless a note says otherwise: the sort that is fastest on the clean face and up to two others, at the roomiest places that the layer leaves, and the likeliest of a few sorts of attack on the inhibitor. For each, the precursor was lowered into the layer from up to 32 starts, held with its bonds half made, and annealed. The lowest structures were climbed to saddles, or scanned along those bonds. Where the top was low, the precursor was also drawn back out by stages, to look for a higher point on its way in. DFT then converged the best path's top and its products, but didn't follow the path between them. A saddle has a negative curvature in DFT along the reacting bonds, and may have soft unstable motions besides. Where none was reached, the top is a structure that springs held, without the springs' energy, which can lie above or below the true saddle. Where the way in has a top too, the values are for the one whose free energy at 500 K is estimated to be higher, and each rate takes whichever is higher by its own method and temperature. A second learned potential also annealed some of the best structures, and its structure is used where DFT found that clearly lower. A lower pose or path, or another reaction altogether, may exist.", "states": "All of these are r²SCAN+rVV10's, unless a key names another method. An atom's number is its place in the cell, and a bonded neighbour is any atom within about 1.3 times the sum of the covalent radii, which at a saddle can be a mere contact. Energies count from the surface before the step, with any arriving gas far away. The dipole is the whole cell's, and is positive where its positive end is on top. The room above a site is the mean distance to the inhibitors' nearest heavy atom from points 1.5, 3 and 4.5 Å above it, each counted up to 6 Å. Positions are those of the precursor and the atoms that hold it, with the vacuum along +z.", "rates": "Rates are by transition-state theory, from each named method's energies on r²SCAN+rVV10's structures, with a value for each temperature. The spread is the range of the methods' logarithms. rev-vdW-DF2 and optB88-vdW are close kin, so their agreement shows little. Gases are ideal, with their translation, rigid rotation, symmetry number and spin. Estimated vibrations come from a rule of ours, which turns a gas's rigid motions into soft vibrations and is fitted to calculated ones, so their prefactors are only typical ones. On 919 calculated states, most of them outside that fit, it misses the free energy's thermal part by 12% on average (about 13-fold in a rate at 280 °C), and by far more with bulky ligands, so it's shifted to match a like calculated state where there is one. For a bulky precursor that is bonded or reacting on an insulator's layer, that shift instead comes from fits of ours to how tightly its structure is held, made on about 4,000 calculated states. With each face left out in turn, they miss those states' thermal part by 5% on average (about threefold in a rate at 250 °C). They're less sure in the most crowded states, and at a top that is no saddle. On a conductor's layer the same fits are used, and are less sure, since they were made on insulators. They're corrected there by half of their mean miss on the clean face, for that precursor or else for others. Every site is taken to cover 0.2 nm², to match the calculated one, to ignore its neighbours and to trap each molecule that strikes it while it's empty. Desorption follows from that by detailed balance. “At once” marks a constant over kT/h, about 10¹³ s⁻¹, where this theory fails and no spread is given. A reaction's rate is how fast an unreacted site is converted for good, if that were its only reaction. A product can fall back until its by-product leaves, or until a further step uses it up, which is assumed to take a second. Only the time that a site spends unreacted is counted, so a rate can exceed that step's. A reaction with no barrier, whose product lies below the bound molecule, is taken straight from the gas, with no wait as that molecule, so its rate is an upper limit. The rate includes the wait for a molecule, so it can't exceed the collisions, and methods that all reach that limit may still differ on the barrier. Tunnelling, other conformers and a weakly bound molecule's free gliding are left out, so the spread isn't the whole error. These are single steps on an ideal face, and not rates of growth."}, "known_errors": ["This method's transition states missed our check against measurements: r²SCAN+rVV10 put 18 of 19, mostly of small molecules on silicon and metals, lower against the gas than experiments do, and was off by 0.38 eV on average (76% of their mean size, or 3.7 decades in a rate at 250 °C), and rev-vdW-DF2 by 0.30 eV (59%). A second check judged r²SCAN+rVV10's mean errors by pass marks that we fixed beforehand. Its measurements are mostly of small molecules, and its desorptions mostly of weakly bound ones, near 200 K. The 55 free-energy barriers to desorption from metals were 22% off, mostly too high, which passes, but is no better than guessing one value for all (rev-vdW-DF2 was 30% off, mostly too low, and misses). Without Au and Ag r²SCAN+rVV10's error is 32%, which would miss. The 31 on bare oxides and graphite were 18% off, which passes (rev-vdW-DF2 was 29% off, and misses). The 20 prefactors of desorption were 1.5 decades off, mostly too high, which only just passes, but is no better than guessing one value for all. The 16 free-energy barriers to a first reaction on metals were 26% off, mostly too low, which misses (rev-vdW-DF2 was 26% off, mostly too low, and misses). The 14 free-energy barriers to a layer's decomposition on metals were 51% off, mostly too high, which misses, and is no better than guessing one value for all (rev-vdW-DF2 was 50% off, and misses). The worst was four times too high, in a perfect layer that left its fragments no free site, and 3 more layers gave no value. The 10 chances that a precursor reacts at a collision were 4.2 decades off, too high in 8, which misses, and is no better than guessing one value for all (rev-vdW-DF2 was 4.0 decades off, too high in 8, and misses). About half of those references are our estimates from the dose that saturates a face, whereas the calculation is for its best site. The 12 chances that H₂ or CH₄ reacts at a collision with a metal were 1.6 decades off, too high in 12, which passes (rev-vdW-DF2 was 1.0 decades off, too high in 10, and passes). The 43 full layers' densities were 27% off, which misses. On metals the outcome was right for 42 of 43 molecules that react on heating, and 18 of 27 that leave whole, which misses. Another 5 of its slowest cases hadn't ended. No rate was checked for a precursor of Mo, Ru or Hf, on a native oxide, or for any precursor on a layer.", "The layer is one packing in a small periodic cell, on an ideal slab, and a missing molecule repeats in every cell. A real layer has a range of gaps, and boundaries and dirt, and can spread aside to make room. A co-reactant can also change it, as by hydrolysing a silane's remaining ligands. So these numbers don't say whether a real film grows. No barrier in a layer has been checked against a measurement.", "Forty cases on layers were searched again, from another seed and with twice the effort. In r²SCAN+rVV10, 76 bound states moved by 0.06 eV on average (5% of the binding), and three were lower by 0.2 to 0.9 eV. 126 reactions' tops moved by 0.15 eV (13% of their mean distance from the gas's level): 12 were lower by 0.2 to 1.3 eV, and 14 higher by 0.2 to 1.0. So the fastest rate at 250 °C moved over a hundredfold on 17 of 75 faces. Both searches share their potentials and their rules for sites, and can miss the same path.", "Outside the rates, energies are electronic ones, extrapolated to no smearing, with no zero-point, thermal or entropy terms and no spin–orbit coupling. They hold for this slab and coverage, and the slab's size wasn't varied for this case.", "These are calculated steps on ideal slabs, and no forecast of whether or where a film grows, even where the methods agree. A rule that we built on such steps called 22 of 50 published cases of selective deposition rightly (44%), where always saying “no selectivity” gets 25."], "on_the_full_layer": {"the_layer_alone": {"room_above_the_roomiest_site_Å": 2.6, "work_function_eV": 3.13, "dipole_e_Å": 1.58}, "binding": {"doubts": ["Some of these results are doubtful; see the notes after them."], "value": {"quantity": "adsorption energy of the whole precursor, which is negative where it binds", "eV": {"r²SCAN+rVV10": -1.22, "optB88-vdW": -1.43, "rev-vdW-DF2": -1.12}, "agreement": "The slab's 3 methods with dispersion agree on the sign, and span 0.31 eV, or 25% of r²SCAN+rVV10's value."}, "held_by": "the charge that it has traded with the surface, with hydrogen bonding of its O to an inhibitor's H", "shortest_distances_Å": {"its O to an inhibitor's H": 2.2}, "height_of_its_Hf_above_the_undisturbed_layer's_highest_heavy_atom_Å": 1.3, "bader_charge_of_the_bound_molecule_e": -0.59, "notes_on_the_results": {"doubts": ["The bound precursor is partly or wholly an ion, with no bond to the face or the layer. Such ions repel, so this binding holds only for about one to a cell, and doesn't show that they would fill the sites. No hybrid checked that transfer of charge, which semilocal functionals tend to overstate."]}}, "reactions": [{"sort": "scission of its N–O bond", "equation": "Hf(NO₃)₄ → HfN₄O₁₂*, with its ring open"}, {"sort": "the reaction of a pose as DFT relaxed it", "equation": "Hf(NO₃)₄ → its products* (O–N parted)", "outcome": "A pose that the learned potential had reached from the gas, with springs keeping the precursor whole, reacted as DFT relaxed it. No barrier before that pose was searched for.", "doubts": ["Some of these results are doubtful; see the notes after them."], "values": [{"quantity": "reaction energy with all the products on the surface, from the layer and the gas apart", "eV": {"r²SCAN+rVV10": -5.1, "optB88-vdW": -5.13, "rev-vdW-DF2": -4.63}, "agreement": "The slab's 3 methods with dispersion agree on the sign, and span 0.50 eV, or 10% of r²SCAN+rVV10's value."}], "states": [{"state": "the products on the surface", "energy_eV": -5.1, "height_of_its_Hf_above_the_undisturbed_layer's_highest_heavy_atom_Å": -0.8, "bonded_neighbours_Å": {"Hf137": "9 O at 2.09 to 2.37, N147 2.68, N139 2.71, N143 2.71, N151 2.71"}, "bader_charges_e": {"Hf137": 2.7}, "work_function_eV": 4.7, "dipole_e_Å": 0.28}], "notes_on_the_results": {"doubts": ["The search moved inhibitors by up to 1.5 Å across the face, and the energies include that. No barrier to those moves was calculated, so the layer may block more than this shows."]}}], "not_searched": ["No further reaction was searched, since in the learned potential the precursor reacts freely with the face itself."], "rates": {"celsius": [150, 250, 350], "gas_pressure_Pa": 10, "log10_collisions_with_a_site_per_second": [4.1, 4.0, 4.0], "the_whole_molecule": {"vibrations": "estimated", "entropy_of_adsorption_J_per_mol_K_at_250_C_and_1_bar": -188, "desorption": {"log10_prefactor_per_second_at_250_C": 17.7, "arrhenius_activation_energy_eV_at_250_C": {"r²SCAN+rVV10": 1.11, "rev-vdW-DF2": 1.01, "optB88-vdW": 1.32}, "log10_rate_constant_per_second": {"r²SCAN+rVV10": [4.4, 7.0, 8.7], "rev-vdW-DF2": [5.6, 7.9, 9.5], "optB88-vdW": [2.0, 5.0, 7.0], "spread": [3.6, 2.9, 2.5]}}, "log10_share_of_sites_taken_if_it_did_not_react": {"r²SCAN+rVV10": [-0.5, -2.9, -4.7], "rev-vdW-DF2": [-1.5, -3.9, -5.5], "optB88-vdW": [0.0, -1.0, -3.0], "spread": [1.5, 2.9, 2.5]}}, "reactions": [{"equation": "Hf(NO₃)₄ → HfN₄O₁₂*, with its ring open"}, {"equation": "Hf(NO₃)₄ → its products* (O–N parted)", "note": "No barrier was found on the path to its product, so its rate is an upper limit.", "vibrations": "estimated", "log10_chance_that_a_colliding_molecule_reacts_before_it_leaves": {"r²SCAN+rVV10": [0.0, 0.0, 0.0], "rev-vdW-DF2": [0.0, 0.0, 0.0], "optB88-vdW": [0.0, 0.0, 0.0], "spread": [0.0, 0.0, 0.0]}, "log10_rate_per_site_per_second_if_it_were_the_only_reaction": {"r²SCAN+rVV10": [4.1, 4.0, 4.0], "rev-vdW-DF2": [4.1, 4.0, 4.0], "optB88-vdW": [4.1, 4.0, 4.0], "spread": [0.0, 0.0, 0.0]}}]}}, "on_the_layer_with_one_molecule_missing": {"the_layer_alone": {"room_above_the_roomiest_site_Å": 4.0, "work_function_eV": 3.25, "dipole_e_Å": 1.47}, "binding": {"notes_on_the_results": {"doubts": ["No sound bound state of the whole precursor was found, but a pose reacted as DFT relaxed it."]}}, "reactions": [{"sort": "scission of its N–O bond", "equation": "Hf(NO₃)₄ → HfN₄O₁₂*, with its ring open, where the product has changes beyond this equation (1 more N–O bond parted)", "outcome": "The learned potential found no barrier to the change of bonds, and DFT didn't test that.", "doubts": ["Some of these results are doubtful; see the notes after them."], "values": [{"quantity": "reaction energy with all the products on the surface, from the layer and the gas apart", "eV": {"r²SCAN+rVV10": -9.59, "optB88-vdW": -9.44, "rev-vdW-DF2": -8.98}, "agreement": "The slab's 3 methods with dispersion agree on the sign, and span 0.61 eV, or 6% of r²SCAN+rVV10's value."}], "states": [{"state": "the products on the surface", "energy_eV": -9.59, "lengths_Å": {"N138–O140": 2.72, "N138–W78": 1.79, "O140–W77": 1.89}, "height_of_its_Hf_above_the_undisturbed_layer's_highest_heavy_atom_Å": 1.6, "bonded_neighbours_Å": {"W77": "O140 1.89, 10 W at 2.67 to 3.31", "W78": "N138 1.79, 10 W at 2.70 to 3.22", "N138": "O137 1.26, W78 1.79", "O140": "W77 1.89, Hf124 1.96"}, "bader_charges_e": {"W77": 0.58, "W78": 0.53, "N138": -0.41, "O140": -1.18}, "work_function_eV": 4.55, "dipole_e_Å": 0.41}], "positions_Å": {"the products on the surface": "W65 15.00 6.61 12.71; W66 12.38 8.25 12.68; W77 10.02 4.32 12.90; W78 9.83 7.16 12.79; W82 12.49 5.41 12.58; Hf124 10.18 4.75 16.63; O125 8.79 5.81 18.01; N126 7.86 4.93 17.93; O127 6.80 5.02 18.46; O128 8.19 3.93 17.16; O129 12.34 4.69 16.23; N130 12.70 5.63 17.07; O131 13.83 6.02 17.13; O132 11.74 6.07 17.76; O133 10.74 3.58 18.48; N134 10.76 2.44 17.89; O135 11.01 1.40 18.43; O136 10.49 2.53 16.63; O137 10.11 6.71 15.79; N138 10.02 6.99 14.57; O139 13.20 6.77 13.85; O140 9.78 4.29 14.77"}, "notes_on_the_results": {"doubts": ["Bonds that the equation doesn't show have changed in the products on the surface (N138–O139 parted), and its energy includes that."]}}, {"sort": "the reaction of a pose as DFT relaxed it", "equation": "Hf(NO₃)₄ → its products* (N–O parted)", "outcome": "A pose that the learned potential had reached from the gas, with springs keeping the precursor whole, reacted as DFT relaxed it. No barrier before that pose was searched for.", "values": [{"quantity": "reaction energy with all the products on the surface, from the layer and the gas apart", "eV": {"r²SCAN+rVV10": -8.72, "optB88-vdW": -8.48, "rev-vdW-DF2": -7.99}, "agreement": "The slab's 3 methods with dispersion agree on the sign, and span 0.73 eV, or 8% of r²SCAN+rVV10's value."}], "states": [{"state": "the products on the surface", "energy_eV": -8.72, "height_of_its_Hf_above_the_undisturbed_layer's_highest_heavy_atom_Å": 0.9, "bonded_neighbours_Å": {"Hf124": "8 O at 2.02 to 2.60, N130 2.20, N138 2.67, N126 2.80, W77 3.41"}, "bader_charges_e": {"Hf124": 2.58}, "work_function_eV": 4.77, "dipole_e_Å": 0.23}]}], "not_searched": ["No further reaction was searched, since in the learned potential the precursor reacts freely with the face itself."], "rates": {"celsius": [150, 250, 350], "gas_pressure_Pa": 10, "log10_collisions_with_a_site_per_second": [4.1, 4.0, 4.0], "reactions": [{"equation": "Hf(NO₃)₄ → HfN₄O₁₂*, with its ring open, where the product has changes beyond this equation (1 more N–O bond parted)", "note": "No barrier was found on the path to its product, so its rate is an upper limit.", "vibrations": "estimated", "log10_chance_that_a_colliding_molecule_reacts_before_it_leaves": {"r²SCAN+rVV10": [0.0, 0.0, 0.0], "rev-vdW-DF2": [0.0, 0.0, 0.0], "optB88-vdW": [0.0, 0.0, 0.0], "spread": [0.0, 0.0, 0.0]}, "log10_rate_per_site_per_second_if_it_were_the_only_reaction": {"r²SCAN+rVV10": [4.1, 4.0, 4.0], "rev-vdW-DF2": [4.1, 4.0, 4.0], "optB88-vdW": [4.1, 4.0, 4.0], "spread": [0.0, 0.0, 0.0]}}, {"equation": "Hf(NO₃)₄ → its products* (N–O parted)", "note": "No barrier was found on the path to its product, so its rate is an upper limit.", "vibrations": "estimated", "log10_rate_per_site_per_second_if_it_were_the_only_reaction": {"r²SCAN+rVV10": [4.1, 4.0, 4.0], "rev-vdW-DF2": [4.1, 4.0, 4.0], "optB88-vdW": [4.1, 4.0, 4.0], "spread": [0.0, 0.0, 0.0]}}]}}, "run_times": ["annealing of the layer with the learned potential PET-MAD and D3(BJ), 2 runs (123 to 136 atoms): 211 to 296 s each on 16 vCPUs (AMD EPYC, Intel Xeon).", "search for the precursor's poses on the layer with the learned potential PET-MAD and D3(BJ), 2 runs (140 to 153 atoms): 730 to 1,085 s each on 16 vCPUs (AMD EPYC, Intel Xeon).", "search for the precursor's reaction in the layer with the learned potential PET-MAD and D3(BJ), 2 runs (140 to 153 atoms): 1,208 to 3,019 s each on 16 vCPUs (Intel Xeon).", "r²SCAN+rVV10 relaxation of a molecule in the DFT code, with the learned potential PET-MAD choosing the steps (17 atoms): 43 s on 16 vCPUs (AMD EPYC).", "r²SCAN+rVV10 single point of a molecule in the DFT code, with a search for lower electronic states (17 atoms): 58 s on 16 vCPUs (AMD EPYC).", "r²SCAN+rVV10 relaxation, with the learned potential PET-MAD choosing the steps, 12 runs (123 to 153 atoms): 91 to 3,068 s each on 16 vCPUs (AMD EPYC, Intel Xeon).", "anneals by molecular dynamics, and relaxations with a learned potential, and not DFT, 2 runs (153 atoms): 55 to 130 s each on one shared H100.", "r²SCAN+rVV10 single point, with a search for lower electronic states, 8 runs (123 to 153 atoms): 1,085 to 4,057 s each on 16 vCPUs (AMD EPYC, Intel Xeon).", "r²SCAN+rVV10 search for a saddle in the DFT code, with the learned potential PET-MAD choosing the steps (153 atoms): 4,138 s on 16 vCPUs (Intel Xeon).", "rev-vdW-DF2 single point, with a search for lower electronic states, 7 runs (123 to 153 atoms): 545 to 2,159 s each on 16 vCPUs (AMD EPYC, Intel Xeon).", "optB88-vdW single point, with a search for lower electronic states, 7 runs (123 to 153 atoms): 626 to 1,545 s each on 16 vCPUs (Intel Xeon).", "rev-vdW-DF2 single point of a molecule in the DFT code, with a search for lower electronic states (17 atoms): 25 s on 16 vCPUs (AMD EPYC).", "optB88-vdW single point of a molecule in the DFT code, with a search for lower electronic states (17 atoms): 22 s on 16 vCPUs (AMD EPYC).", "rev-vdW-DF2 single point, with a search for lower electronic states (153 atoms): 904 s on 32 vCPUs (Intel Xeon).", "optB88-vdW single point, with a search for lower electronic states (153 atoms): 2,212 s on 32 vCPUs (Intel Xeon)."]}